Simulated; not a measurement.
{"title": "A matched pair for the selective deposition of Mo: MoCl₅, with PhNMe₂ as the inhibitor, on W(110) and on Si₃N₄", "precursor": "MoCl₅ [molybdenum pentachloride]", "inhibitor": "PhNMe₂ [N,N-dimethylaniline]", "co-reactant": "H₂ [hydrogen]", "series": ["Selective deposition: each precursor, after PhNMe₂ [N,N-dimethylaniline], on two surfaces. The first is bare W(110), and the second is amorphous Si₃N₄ with 4.3 NH₂ and 4.3 NH per nm²", "Selective deposition: MoCl₅ [molybdenum pentachloride], after each inhibitor, on two surfaces. The first is bare W(110), and the second is amorphous Si₃N₄ with 4.3 NH₂ and 4.3 NH per nm²"], "method": "Plane-wave PAW DFT, on periodic slabs. Learned potentials quenched any glass and proposed the poses and paths, and r²SCAN+rVV10 refined the lowest, so it gives the structures, bond lengths and charges. The other functionals' energies are single points on those structures, with hybrids only where the slab has a gap. A lower pose or path may exist, and only a few sorts of first reaction were searched. On a layer those were up to three sorts at what is left of the surface, and one attack on the inhibitor.", "known_errors": "Such calculations failed our test of whether they predict a measured selectivity. A kinetic rule, which we fixed beforehand, turned their energies into a call of growth on one surface, on the other, or with no selectivity. It was right for 22 of 50 published cases (44%), where always saying “no selectivity” is right for 25. Of the 25 selective cases it got 6 and had 3 backwards, and it called 9 of the other 25 selective. Where all the functionals agreed it was right for 19 of 38. On 24 further cases it got 11, as does that same guess. This tests the slabs, the energies and that rule together, and says nothing of any one energy's accuracy. The simpler comparisons of rates that are given here weren't tested themselves, and neither they nor the methods' agreement should be read as a forecast of whether or where a film grows. Each surface is one small, ideal patch, which is taken to stay as it is. A rate is that of the most reactive site that was found, however scarce, so a face with few such sites can seem as reactive as one with many. Steps, grain boundaries, dirt, later reactions, the precursor's decomposition in the gas and the growth of nuclei are left out, so a ratio of first steps' rates isn't a film's selectivity. This method's transition states missed our check against measurements: r²SCAN+rVV10 put 18 of 19, mostly of small molecules on silicon and metals, lower against the gas than experiments do, and was off by 0.38 eV on average (76% of their mean size, or 3.7 decades in a rate at 250 °C), and rev-vdW-DF2 by 0.30 eV (59%). A second check judged r²SCAN+rVV10's mean errors by pass marks that we fixed beforehand. Its measurements are mostly of small molecules, and its desorptions mostly of weakly bound ones, near 200 K. The 55 free-energy barriers to desorption from metals were 22% off, mostly too high, which passes, but is no better than guessing one value for all (rev-vdW-DF2 was 30% off, mostly too low, and misses). Without Au and Ag r²SCAN+rVV10's error is 32%, which would miss. The 31 on bare oxides and graphite were 18% off, which passes (rev-vdW-DF2 was 29% off, and misses). The 20 prefactors of desorption were 1.5 decades off, mostly too high, which only just passes, but is no better than guessing one value for all. The 16 free-energy barriers to a first reaction on metals were 26% off, mostly too low, which misses (rev-vdW-DF2 was 26% off, mostly too low, and misses). The 14 free-energy barriers to a layer's decomposition on metals were 51% off, mostly too high, which misses, and is no better than guessing one value for all (rev-vdW-DF2 was 50% off, and misses). The worst was four times too high, in a perfect layer that left its fragments no free site, and 3 more layers gave no value. The 10 chances that a precursor reacts at a collision were 4.2 decades off, too high in 8, which misses, and is no better than guessing one value for all (rev-vdW-DF2 was 4.0 decades off, too high in 8, and misses). About half of those references are our estimates from the dose that saturates a face, whereas the calculation is for its best site. The 12 chances that H₂ or CH₄ reacts at a collision with a metal were 1.6 decades off, too high in 12, which passes (rev-vdW-DF2 was 1.0 decades off, too high in 10, and passes). The 43 full layers' densities were 27% off, which misses. On metals the outcome was right for 42 of 43 molecules that react on heating, and 18 of 27 that leave whole, which misses. Another 5 of its slowest cases hadn't ended. No rate was checked for a precursor of Mo, Ru or Hf, on a native oxide, or for any precursor on a layer. The Si₃N₄ slab isn't in its lowest form. The values here count from the slab as it was prepared, unless they say otherwise.", "definitions": "Energies are electronic ones, in eV, with no zero-point term. A binding energy, a top and a reaction energy count from the surface and the molecule apart, and are negative where they lie lower. A reaction's top is its highest saddle, or what stands in for one, and its products may lie higher still. Its barrier is that top above the whole molecule's bound state, as it's given. No barrier was searched between that state and the gas or a path's start, so the desorption barrier is taken as the binding's size. A reaction's values are those of the site where its path was followed, and its product may lie lower at another. A table of the fastest reaction's rates takes each method's own fastest at each temperature. But on a layer each reaction's way in from the gas was followed too, and gives the top where it's the harder step. A layer's loss counts from the intact layer, with any co-reactant apart. It's that of one of the better-held molecules, so a weaker one may go sooner, and the last ones later. A method that has no value for it is given r²SCAN+rVV10's in the fates. Those and the uptakes are a freshly dosed layer's, before any co-reactant. A star marks what is bound to the surface, and ·H a molecule or ligand that has taken up a hydrogen.", "rates": {"about": "Rates are by transition-state theory, from each named method's energies on r²SCAN+rVV10's structures, with a value for each temperature. The spread is the range of the methods' logarithms. rev-vdW-DF2 and optB88-vdW are close kin, so their agreement shows little. Gases are ideal, with their translation, rigid rotation, symmetry number and spin. Calculated vibrations are r²SCAN+rVV10's harmonic ones, of the whole molecule and of the surface's light atoms that it engages. A small imaginary one counts as real, and any under 50 cm⁻¹ is raised to that. Vibrations from the clean face are r²SCAN+rVV10's harmonic ones for the same sort of state without the inhibitor, so they leave out any entropy that crowding takes. Estimated vibrations come from a rule of ours, which turns a gas's rigid motions into soft vibrations and is fitted to calculated ones, so their prefactors are only typical ones. On 919 calculated states, most of them outside that fit, it misses the free energy's thermal part by 12% on average (about 13-fold in a rate at 280 °C), and by far more with bulky ligands, so it's shifted to match a like calculated state where there is one. Every site is taken to cover 0.2 nm², to match the calculated one, to ignore its neighbours and to trap each molecule that strikes it while it's empty. Desorption follows from that by detailed balance. “At once” marks a constant over kT/h, about 10¹³ s⁻¹, where this theory fails and no spread is given. A reaction's rate is how fast an unreacted site is converted for good, if that were its only reaction. A product can fall back until its by-product leaves, or until a further step uses it up, which is assumed to take a second. Only the time that a site spends unreacted is counted, so a rate can exceed that step's. A reaction with no barrier, whose product lies below the bound molecule, is taken straight from the gas, with no wait as that molecule, so its rate is an upper limit. A layer's group that leaves as a molecule counts as lost only once it's in the gas. An H atom that splits off an arriving molecule on a metal is assumed not to return. The rate includes the wait for a molecule, so it can't exceed the collisions, and methods that all reach that limit may still differ on the barrier. Tunnelling, other conformers and a weakly bound molecule's free gliding are left out, so the spread isn't the whole error. These are single steps on an ideal face, and not rates of growth.", "celsius": [250, 400, 550], "pressures_Pa": {"inhibitor": 100, "co-reactant": 100}}, "surfaces": {"W(110)": {"is": "bare W(110)", "work_function_eV": {"r²SCAN+rVV10": 4.99}}, "Si₃N₄": {"is": "amorphous Si₃N₄ with 4.3 NH₂ and 4.3 NH per nm²", "note": "This is one patch of 1.2 nm² of one glass, whose sites differ from each other and from other patches'. Its top has tetrahedra that share an edge, which may be unusually reactive.", "slab's_band_edges_from_the_vacuum_eV": {"r²SCAN+rVV10": {"highest_filled": -4.53, "lowest_empty": -0.76}, "HSE06-D3(BJ)": {"highest_filled": -5.15, "lowest_empty": -0.75}}}}, "precursor_on_the_clean_surfaces": {"W(110)": {"cell": "1.13 nm², 64 atoms before the gas, 3×3 k-points and 510 eV", "doubts": ["Some of these results are doubtful; see the notes after them."], "whole_molecule": {"held_by": "4 bonds between its Mo and the face's W and 6 bonds between its Cl and the face's W", "shortest_distances_Å": {"its Mo to the face's W": 2.74, "its Cl to the face's W": 2.42}, "its_most_stretched_bond": "Mo–Cl, by 18%", "bader_charge_of_the_bound_molecule_e": -1.73, "binding_energy_eV": {"r²SCAN+rVV10": -6.79, "rev-vdW-DF2": -6.19, "optB88-vdW": -6.05, "spread": "0.74 eV (11%)"}, "vibrations": "calculated", "desorption": {"log10_prefactor_per_second_at_400_C": 18.0, "log10_rate_constant_per_second": {"r²SCAN+rVV10": [-46.1, -31.8, -22.7], "rev-vdW-DF2": [-40.3, -27.3, -19.1], "optB88-vdW": [-39.0, -26.3, -18.2], "spread": [7.1, 5.5, 4.5]}}}, "fastest_reaction_by_r²SCAN+rVV10_at_400_C": {"equation": "MoCl₅ → MoCl₄* + Cl*", "doubts": ["Some of these results are doubtful; see the notes after them."], "sort": "scission of its Mo–Cl bond", "lengths_at_its_top_Å": {"Mo–Cl, parting": 2.69}, "bader_charge_of_the_gas's_atoms_at_its_end_e": -1.92, "vibrations": "calculated", "log10_prefactor_per_second_at_400_C": 12.5, "notes_on_the_results": {"doubts": ["By r²SCAN+rVV10 at 400 °C its product mostly falls back, so its rate rests on the assumed further step, and would be higher if that is quicker, as when its parts move apart on the metal or one of them desorbs."]}}, "notes_on_the_results": {"doubts": ["The search for poses also met a reacted state (MoCl₅ → MoCl₃* + Cl* + Cl*) at about -7.4 eV in r²SCAN+rVV10, below the bound molecule and every product on the surface that is given. No path to it is given, so the molecule may be held more firmly than these values and rates suggest."]}}, "Si₃N₄": {"cell": "1.16 nm², 105 atoms before the gas, 1×1 k-points and 510 eV", "doubts": ["Some of these results are doubtful; see the notes after them."], "whole_molecule": {"held_by": "1 bond between its Mo and the face's N and 2 hydrogen bonds between its Cl and the face's H", "shortest_distances_Å": {"its Mo to the face's N": 1.88, "its Cl to the face's H": 2.08}, "its_most_stretched_bond": "Mo–Cl, by 10%", "bader_charge_of_the_bound_molecule_e": -0.68, "binding_energy_eV": {"r²SCAN+rVV10": -2.49, "rev-vdW-DF2": -2.27, "optB88-vdW": -2.47, "HSE06-D3(BJ)": -2.83, "spread": "0.56 eV (22%)"}, "vibrations": "calculated", "desorption": {"log10_prefactor_per_second_at_400_C": 18.3, "log10_rate_constant_per_second": {"r²SCAN+rVV10": [-4.3, 0.8, 3.9], "rev-vdW-DF2": [-2.2, 2.4, 5.2], "optB88-vdW": [-4.1, 0.9, 4.1], "HSE06-D3(BJ)": [-7.5, -1.8]}}}, "fastest_reaction_by_r²SCAN+rVV10_at_400_C": {"equation": "N–H* + MoCl₅ → N–MoCl₄* + HCl", "sort": "exchange of its Cl with the face's N–H", "lengths_at_its_top_Å": {"N–H, parting": 3.25, "Mo–Cl, parting": 3.53, "Mo–N, forming": 1.92}, "vibrations": "calculated", "log10_prefactor_per_second_at_400_C": 12.4, "notes_on_the_results": {"doubts": ["At its path's end the HCl has given its proton to another atom, so its desorption energy includes its forming again."]}}, "other_reactions": [{"equation": "MoCl₅ → MoCl₅*, with new covalent bonds", "notes_on_the_results": {"doubts": ["At 400 °C its product mostly falls back."]}}], "notes_on_the_results": {"doubts": ["One of the face's protons moved to, or well towards, another atom under the bound molecule. The binding includes that, and no barrier to it was searched for."]}}}, "inhibitor_on_the_clean_surfaces": {"W(110)": {"cell": "1.13 nm², 64 atoms before the gas, 3×3 k-points and 510 eV", "whole_molecule": {"held_by": "9 bonds between its C and the face's W and 1 bond between its N and the face's W", "shortest_distances_Å": {"its C to the face's W": 2.19, "its N to the face's W": 2.33}, "its_most_stretched_bond": "N–C, by 6%", "bader_charge_of_the_bound_molecule_e": -1.16, "binding_energy_eV": {"r²SCAN+rVV10": -3.79, "rev-vdW-DF2": -3.26, "optB88-vdW": -2.99, "spread": "0.80 eV (21%)"}, "vibrations": "calculated", "desorption": {"log10_prefactor_per_second_at_400_C": 20.1, "log10_rate_constant_per_second": {"r²SCAN+rVV10": [-16.2, -8.1, -3.0], "rev-vdW-DF2": [-11.2, -4.2, 0.2], "optB88-vdW": [-8.6, -2.1]}}}, "fastest_reaction_by_r²SCAN+rVV10_at_400_C": {"equation": "PhNMe₂ → C₈H₁₀N* + H*, by C–H scission", "sort": "scission of one of its C–H bonds", "lengths_at_its_top_Å": {"C–H, parting": 1.44}, "bader_charge_of_the_gas's_atoms_at_its_end_e": -2.11, "barrier_eV": {"r²SCAN+rVV10": 0.83, "rev-vdW-DF2": 0.8, "optB88-vdW": 0.9, "spread": "0.10 eV (12%)"}, "top_eV": {"r²SCAN+rVV10": -2.96, "rev-vdW-DF2": -2.46, "optB88-vdW": -2.09, "spread": "0.87 eV (29%)"}, "reaction_energy_eV": {"r²SCAN+rVV10": -4.55, "rev-vdW-DF2": -3.88, "optB88-vdW": -3.47, "spread": "1.08 eV (24%)"}, "vibrations": "calculated", "log10_prefactor_per_second_at_400_C": 13.2}, "log10_rate_of_the_fastest_reaction_per_site_per_second": {"r²SCAN+rVV10": [5.3, 5.3, 5.2], "rev-vdW-DF2": [5.3, 5.3, 5.2], "optB88-vdW": [5.2, 5.3, 5.2], "spread": [0.1, 0.0, 0.0]}}, "Si₃N₄": {"cell": "1.16 nm², 105 atoms before the gas, 1×1 k-points and 510 eV", "whole_molecule": {"held_by": "no bond or hydrogen bond, going by distances", "shortest_distances_Å": {"its H to the face's H": 2.02}, "bader_charge_of_the_bound_molecule_e": -0.02, "binding_energy_eV": {"r²SCAN+rVV10": -0.8, "rev-vdW-DF2": -0.71, "optB88-vdW": -0.93, "HSE06-D3(BJ)": -0.9, "ωB97M-V": -0.9, "spread": "0.22 eV (28%)"}, "vibrations": "calculated", "desorption": {"log10_prefactor_per_second_at_400_C": 17.2, "log10_rate_constant_per_second": {"r²SCAN+rVV10": [10.9, 12.3, 13.2], "rev-vdW-DF2": [11.7, 13.0, "at once"], "optB88-vdW": [9.6, 11.3, 12.4], "HSE06-D3(BJ)": [9.9, 11.6, 12.6], "ωB97M-V": [9.9, 11.6, 12.6], "spread": [2.1, 1.7, null]}}}, "reactions": "None was found, of the sorts that are searched."}}, "inhibitor_layers": {"W(110)": {"form": "a layer of C₈H₁₀N from PhNMe₂, held by C–W and N–W bonds (PhNMe₂ → C₈H₁₀N* + ½ H₂)", "doubts": ["Some of these results are doubtful; see the notes after them."], "molecules_in_the_cell": 3, "molecules_per_nm2": 2.0, "height_Å": 4.3, "bonds_to_the_face": {"C–W": {"for_each_molecule": 11.3, "mean_Å": 2.4}, "N–W": {"for_each_molecule": 1.0, "mean_Å": 2.2}}, "share_of_the_face_hidden_from_above": 0.94, "widest_opening_from_above_Å": 1.7, "widest_opening_with_one_missing_Å": 6.1, "energy_of_adding_the_first_eV": {"r²SCAN+rVV10": -3.49, "rev-vdW-DF2": -3.0, "optB88-vdW": -2.69, "spread": "0.80 eV (23%)"}, "loss_by_H₂": {"equation": "C₈H₁₀N* + H₂ → PhNMe₂ + H*", "doubts": ["Some of these results are doubtful; see the notes after them."], "note": "In r²SCAN+rVV10 its top is crossed far faster than this, and the rate is set by the escape of what leaves.", "reaction_energy_with_the_by_product_in_the_gas_eV": {"r²SCAN+rVV10": 2.08, "rev-vdW-DF2": 1.77}, "vibrations": "calculated", "log10_rate_per_molecule_per_second": {"r²SCAN+rVV10": [-16.2, -8.0, -3.4], "rev-vdW-DF2": [-11.3, -4.4], "optB88-vdW": [-8.1, -2.2, -0.3]}, "notes_on_the_results": {"doubts": ["Its path passes through a minimum at -1.53 eV in r²SCAN+rVV10, and its rate includes the wait there, with another state's vibrations standing in for that minimum's.", "Bonds other than its own changed too, and the energies include that.", "The layer is crowded, in that its weakest molecule gains 0.9 eV less than a lone one in r²SCAN+rVV10. Any one molecule's loss can relieve that, so a fast loss may only thin the layer.", "At the end of the path of C₈H₁₀N* + H₂ → PhNMe₂ + H*, what should leave has one of its H atoms on the metal. So that state isn't the equation's products, and no energy is given for those on the surface."]}}, "notes_on_the_results": {"doubts": ["The program warned of the cell with 4 molecules (density in vacuum)."]}}, "Si₃N₄": {"no_layer": "No layer was built, since by r²SCAN+rVV10 the whole molecule leaves within a second even at 100 °C, and no reaction that was found would leave a lasting product within an hour at 1 kPa and up to 400 °C."}}, "precursor_on_a_full_layer": {"W(110)": {"cell": "1.48 nm², with 141 atoms in the slab and its layer, 2×2 k-points and a cutoff of 510 eV", "doubts": ["Some of these results are doubtful; see the notes after them."], "not_searched": ["No attack on the inhibitor was searched, since none of the usual sorts suits it and this precursor.", "The products of scission of its Mo–Cl bond didn't keep their bonds as DFT relaxed them."], "whole_molecule": {"held_by": "the charge that it has traded with the surface, with no bond or hydrogen bond, going by distances", "shortest_distances_Å": {"its Cl to an inhibitor's H": 2.4}, "bader_charge_of_the_bound_molecule_e": -0.99, "binding_energy_eV": {"r²SCAN+rVV10": -2.79, "rev-vdW-DF2": -2.22, "optB88-vdW": -2.51, "spread": "0.57 eV (20%)"}, "vibrations": "estimated", "desorption": {"log10_prefactor_per_second_at_400_C": 16.8, "log10_rate_constant_per_second": {"r²SCAN+rVV10": [-8.6, -2.9, 0.7], "rev-vdW-DF2": [4.1], "optB88-vdW": [-5.9, -0.8, 2.4]}}}, "fastest_reaction_by_r²SCAN+rVV10_at_400_C": {"equation": "MoCl₅ → its products* (Mo–Cl parted)", "doubts": ["Some of these results are doubtful; see the notes after them."], "sort": "the reaction of a pose as DFT relaxed it", "reaction_energy_eV": {"r²SCAN+rVV10": -2.93, "rev-vdW-DF2": -2.26, "optB88-vdW": -2.53, "spread": "0.67 eV (23%)"}, "vibrations": "estimated", "notes_on_the_results": {"doubts": ["No barrier was found on the path to its product, so its rate is an upper limit.", "That nothing hinders its way from the gas is the learned potential's finding alone."]}}, "log10_rate_of_the_fastest_reaction_per_site_per_second": {"r²SCAN+rVV10": [4.1, 4.1, 2.8], "rev-vdW-DF2": [4.1, 1.7], "optB88-vdW": [4.1, 3.6, 0.4]}, "notes_on_the_results": {"doubts": ["The bound precursor is partly or wholly an ion, with no bond to the face or the layer. Such ions repel, so this binding holds only for about one to a cell, and doesn't show that they would fill the sites. No hybrid checked that transfer of charge, which semilocal functionals tend to overstate."]}}}, "precursor_on_a_layer_with_one_molecule_missing": {"W(110)": {"cell": "1.48 nm², with 122 atoms in the slab and its layer, 2×2 k-points and a cutoff of 510 eV", "not_searched": ["No further reaction was searched, since in the learned potential the precursor reacts freely with the face itself."], "whole_molecule": {"held_by": "bonding of its Mo to the face's W and bonding of its Cl to the face's W", "shortest_distances_Å": {"its Cl to the face's W": 2.52, "its Mo to the face's W": 2.53}, "height_of_its_Mo_above_the_undisturbed_layer's_highest_heavy_atom_Å": -1.0, "bader_charge_of_the_bound_molecule_e": -1.97, "binding_energy_eV": {"r²SCAN+rVV10": -6.84, "rev-vdW-DF2": -6.26, "optB88-vdW": -6.27, "spread": "0.58 eV (8%)"}, "vibrations": "estimated", "desorption": {"log10_prefactor_per_second_at_400_C": 18.7, "log10_rate_constant_per_second": {"r²SCAN+rVV10": [-46.5, -32.0, -22.7], "rev-vdW-DF2": [-40.9, -27.6, -19.2], "optB88-vdW": [-41.0, -27.7, -19.3], "spread": [5.6, 4.4, 3.5]}}}, "fastest_reaction_by_r²SCAN+rVV10_at_400_C": {"equation": "MoCl₅ → its products* (Mo–Cl parted)", "doubts": ["Some of these results are doubtful; see the notes after them."], "sort": "the reaction of a pose as DFT relaxed it", "reaction_energy_eV": {"r²SCAN+rVV10": -7.63, "rev-vdW-DF2": -6.93, "optB88-vdW": -6.98, "spread": "0.70 eV (9%)"}, "vibrations": "estimated", "notes_on_the_results": {"doubts": ["No barrier was found on the path to its product, so its rate is an upper limit.", "That nothing hinders its way from the gas is the learned potential's finding alone."]}}, "log10_rate_of_the_fastest_reaction_per_site_per_second": {"r²SCAN+rVV10": [4.1, 4.1, 4.0], "rev-vdW-DF2": [4.1, 4.1, 4.0], "optB88-vdW": [4.1, 4.1, 4.0], "spread": [0.0, 0.0, 0.0]}, "other_reactions": [{"equation": "MoCl₅ → MoCl₄* + Cl*", "doubts": ["Some of these results are doubtful; see the notes after them."], "r²SCAN+rVV10": {"top_eV": -6.69, "reaction_energy_eV": -7.63}, "notes_on_the_results": {"doubts": ["Its product is a lower form that another search met, perhaps at another place, and no path to that form was searched."]}}]}}, "comparison": {"about": "These are calculated steps on ideal slabs, and no forecast of whether or where a film grows, even where the methods agree. A rule that we built on such steps called 22 of 50 published cases of selective deposition rightly (44%), where always saying “no selectivity” gets 25. What follows comes from the same states as the rates above. The precursor's uptake is how often an empty site gains it for at least a second. Where the bound molecule stays that long, every collision is assumed to count, less any that a calculated saddle before that state turns back. Otherwise it's the collisions times the chance of its likeliest reaction that leaves its central atom there. It has a range where a product can fall back or carry that atom off, or where the whole molecule, if it ignored its neighbours, would fill most sites but leaves within a second, as the further step that uses that state up takes a second or no time. Where r²SCAN+rVV10 has a by-product leave within that second, its calculated exit is the further step, and gives no range. By our own criterion the inhibitor stays where a lone molecule takes the layer's form within 100 s at 100 Pa, and then can't return to the gas within a second. A form that loses an H to a metal, or an acidic one to a bare metallic nitride's N or a metal's adsorbed O (whose hop to the metal is assumed), stays instead unless it's over 0.2 eV uphill in free energy, with that H adsorbed or gone as H₂ at 0.1 Pa, and always where we lack the H's energy. The layer is then taken to be complete, unless heat removes one of its molecules, or takes one over the top of a scission on a metal (other than a β hydrogen's), within a second, which may only thin it, and the precursor then has no rate. Nor has it where a form that wouldn't last crosses such a top, or loses one of two fragments other than H, sooner than it returns to the gas. Otherwise, where no form stays the surface is taken to be clean, though a few molecules may still break there, and where only another form does, whose layer wasn't calculated, the precursor has no rate. A layer is full by our own cut-off on what a further molecule gains, and a missing molecule's site is as it was before the inhibitor came. Further bonds, cross-links and reactions of a molecule's leftover ligands are left out, and only a few sorts of loss were searched. A form that has given off a by-product is assumed not to return, though on a hydroxylated oxide it might, by taking a neighbouring OH's proton.", "the_inhibitor's_fate": {"W(110)": {"note": "These leave out its decomposition, which has no calculated rate.", "r²SCAN+rVV10": ["stays unless it decomposes", "stays unless it decomposes", "stays unless it decomposes"], "rev-vdW-DF2": ["stays unless it decomposes", "stays unless it decomposes", "stays unless it decomposes"], "optB88-vdW": ["stays unless it decomposes", "stays unless it decomposes", "stays unless it decomposes"]}, "Si₃N₄": {"r²SCAN+rVV10": ["doesn't stay", "doesn't stay", "doesn't stay"], "rev-vdW-DF2": ["doesn't stay", "doesn't stay", "doesn't stay"], "optB88-vdW": ["doesn't stay", "doesn't stay", "doesn't stay"], "HSE06-D3(BJ)": ["doesn't stay", "doesn't stay", "doesn't stay"], "ωB97M-V": ["doesn't stay", "doesn't stay", "doesn't stay"]}}, "log10_of_the_precursor's_uptake_on_W(110)_over_that_on_Si₃N₄": {"without the inhibitor": {"r²SCAN+rVV10": [0.0, 0.1, 0.5], "rev-vdW-DF2": [0.0, 0.5, "0.4 to 1.4"], "optB88-vdW": [0.0, 0.0]}}, "at_400_C": {"the inhibitor": "By r²SCAN+rVV10, on W(110) the inhibitor stays unless it decomposes, and on Si₃N₄ it doesn't stay. On W(110) no rate is given for the layer's loss by heat.", "without the inhibitor": "By r²SCAN+rVV10, on W(110) the precursor binds by 6.8 eV and stays, and is assumed to be taken up at every collision, which is an upper limit, as any barrier on its way in is left out. On Si₃N₄ the precursor is taken up by reacting (N–H* + MoCl₅ → N–MoCl₄* + HCl), at about 10^4 s⁻¹. On Si₃N₄ that uptake is an empty site's, but most sites hold the whole molecule, and so react at about 10^2 s⁻¹. Its calculated uptake is within tenfold on the two by all 3 methods. It's over 1 s⁻¹ on both by all 3 methods."}}, "run_times": {"about": "Measured hours of all the calculations that this pair draws on, most of which other records share. A card is a GPU.", "programs": ["dft", "dft", "PET-MAD-S 1.6.0", "simple-dftd3 1.7"], "r²SCAN+rVV10": {"core_hours": 1183.59}, "rev-vdW-DF2": {"core_hours": 146.03}, "optB88-vdW": {"core_hours": 114.72}, "HSE06-D3(BJ)": {"core_hours": 0.03, "card_hours": 0.07}, "ωB97M-V": {"card_hours": 0.02}, "searches, and other runs": {"core_hours": 185.51, "card_hours": 0.1}}}